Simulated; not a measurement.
{"formula": "RbSn2Br5", "space_group": "I4/mcm", "property": "the band gap in LAK, TASK, mTASK or HLE17, semilocal stand-ins for a hybrid", "method": {"name": "a meta-GGA made for gaps, starting from the crystal as relaxed in r²SCAN+rVV10", "program": "VASP 6.6.1", "settings": {"functional": "TASK"}, "run_in": "TASK", "in_general": "Each meta-GGA is self-consistent on the ground state's structure and magnetic order, without spin–orbit coupling. Against measured gaps, our mean signed errors for s–p semiconductors and for insulators over 4.5 eV were: TASK +0.1 and −0.5 eV, mTASK +0.4 and +0.5, LAK −0.2 and −2.4, HLE17 −0.3 and −1.7, and r²SCAN −0.6 and −2.5. All were low for oxides with empty d shells, and TASK averaged −0.7 in oxides and fluorides. VASP gives the levels, and our own scripts find the band edges. Any check in GPAW calls Libxc through a wrapper of our own for LAK and HLE17, and makes some of its PAW files afresh."}, "structure": {"cell": {"a": 8.355, "c": 14.604}, "sites": [["Rb", "4a", 0, 0, 0.25], ["Sn", "8h", 0.1777, 0.6777, 0], ["Br", "4c", 0, 0, 0], ["Br", "16l", 0.1605, 0.6605, 0.364]], "relaxed_in": "r²SCAN+rVV10", "starting_structure": "a calculated one from the Materials Project"}, "values": {"band_gap_in_TASK_in_eV": 3.22, "excess_of_the_least_direct_gap_over_the_band_gap_in_TASK_in_eV": 0.23}, "notes_on_the_results": {"notes": ["Band gap in TASK, by VASP, on the structure that r²SCAN+rVV10 gave: 3.22 eV, indirect, from a point near k = (0.3, 0.3, 1) to the zone-boundary point k = (0, 0, 1). The least direct gap is 3.45 eV, at a point near k = (0.05, 0.04, 1). Here k is in the reciprocal axes of the conventional cell.", "Band gap in r²SCAN+rVV10 itself, by our DFT code in the ground state: 2.54 eV, indirect, from a point near k = (0.3, 0.3, 1) to the zone-boundary point k = (0, 0, 1)."]}, "run_times": {"this_calculation": ["VASP, TASK ground state and band-edge search (16 atoms, 16 k-points): 9.6 min on 16 vCPUs (AMD EPYC)."]}}